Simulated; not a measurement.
{"formula": "Y7ScO12", "space_group": "C2/c", "property": "surface energy and band edges", "of": {"face": "(1 1 0)", "terminations": ["YO2, with Y2O2 at 0.26 Å beneath it as cut", "Y, with Y2O3 at 0.17 Å beneath it as cut"]}, "method": {"name": "r²SCAN on a slab, with HSE06 for the band edges that are marked so", "program": "dft", "known_error": "In our tests on ten faces, ionisation energies were on average 0.4 eV off in HSE06 and 0.8 in r²SCAN, and up to 1.1 and 1.7 too low (MgO), and seven faces' affinities 0.3 and 0.4 eV off on average, and up to 0.9 and 1.2; the surface energy is untested."}, "notes": ["The band edges are the crystal's own, and leave out the face's states in the gap, which either side may hold.", "The cut breaks 15.4 Y–O (2.25 to 2.33 Å) bonds per nm², for the two new faces together.", "The slab's two sides differ, so its energy and stress are their means, and any pair of numbers is in the order of the terminations.", "The slab is bare and stoichiometric. A learned potential (PET-OMat) chose its cut and starting positions, from which r²SCAN relaxed it, with its middle held. A reconstruction may have been missed.", "The remaining notes are on the crystal's structure and ground state.", "The gap in r²SCAN is typically 20 to 30% too narrow, by our tests."], "caution": "Some of these results are doubtful; see the notes after them.", "values": {"mean_surface_energy_J_per_m2": 1.35, "ionisation_energy_eV": [5.3, 4.9], "electron_affinity_eV": [0.77, 0.37], "ionisation_energy_hse06_eV": [5.98, 5.58], "electron_affinity_hse06_eV": [0.44, 0.04], "filled_surface_states_above_valence_top_eV": 0.35, "empty_surface_states_below_conduction_bottom_eV": 0.8, "mean_tensile_surface_stress_averaged_over_directions_N_per_m": 0.4, "outer_atoms_move_out_from_slab_middle_A": [{"O": -0.06, "Y": -0.23}, {"Y": -0.2}]}, "structure": {"cell": {"a": 14.833, "b": 10.518, "c": 10.51, "beta": 134.84}, "sites": [["Y", "4a", 0, 0, 0], ["Y", "4e", 0, 0.2203, 0.25], ["Y", "4e", 0, 0.7117, 0.25], ["Y", "8f", 0.216, 0.2514, 0.7176], ["Y", "8f", 0.2461, 0.4981, 0.5302], ["Sc", "4b", 0, 0.5, 0], ["O", "8f", 0.0903, 0.3738, 0.4571], ["O", "8f", 0.1003, 0.1314, 0.7436], ["O", "8f", 0.1262, 0.364, 0.0338], ["O", "8f", 0.1314, 0.1403, 0.2296], ["O", "8f", 0.1356, 0.41, 0.7628], ["O", "8f", 0.1408, 0.1008, 0.5104]], "relaxed_in": "r²SCAN", "starting_structure": "an ordered model of a disordered alloy, made by putting other elements into a structure from the Materials Project or the Crystallography Open Database and relaxing it with the learned potential PET-OMat", "slab": {"atoms": 120, "thickness_A": 22.3, "surface_cell": {"a": 9.09, "b": 9.12, "gamma": 70.5}}}, "ground_state": {"method": "r²SCAN", "program": "dft", "energy_above_hull_meV_per_atom": 14, "magnetic_order": "none"}, "notes_on_the_results": {"notes": ["The lowest of the face's empty states lies only 1.17 eV under the lower of the two vacuum levels. If it's on that side, it may reach well outside the face.", "Another cut of this face gives 1.32 J/m², as the mean of its two sides."]}, "run_times": {"this_property": ["The learned potential PET-OMat, first guess at the structure, which DFT may not use (40 atoms): 7 s on 4 vCPUs (Intel Xeon).", "The learned potential PET-OMat, screening and relaxations of candidate slabs, 4 runs: from 85 s (at most 128 atoms, 1 face) to 5.7 min (at most 200 atoms, 2 faces) on 16 vCPUs, summing to 13 min.", "r²SCAN relaxation in a fixed cell, 8 runs (4 k-points, cell with vacuum): from 34 s (80 atoms, 4 steps) to 5.1 min (240 atoms, 5 steps) on 16 vCPUs (AMD EPYC), summing to 12 min.", "r²SCAN single point, 17 runs: from 12 s (40 atoms, 36 k-points) to 3.1 min (240 atoms, 4 k-points, cell with vacuum) on 16 vCPUs (AMD EPYC), summing to 18 min.", "r²SCAN single point (40 atoms, 32 k-points): 38 s on 4 vCPUs (Intel Xeon 6975P-C).", "r²SCAN single point with band energies, 4 runs (bands at 14 k-points, cell with vacuum): from 2.9 min (120 atoms, 9 k-points) to 7.4 min (240 atoms, 4 k-points) on 16 vCPUs (AMD EPYC), summing to 16 min.", "r²SCAN single point with band energies, 2 runs (40 atoms, bands at 1 k-point): 33 s (2×2×2 k-mesh) and 38 s (16 k-points) on 4 vCPUs (Intel Xeon).", "HSE06 single point with band energies (40 atoms, 2×2×2 k-mesh, bands at 3 k-points): 40 s on 16 vCPUs (AMD EPYC).", "HSE06 single point (160 atoms, 1 k-point, cell with vacuum): 33 min on 32 vCPUs (Intel Xeon).", "HSE06 single point, 3 runs (80 atoms, 4 k-points, cell with vacuum): 34 to 62 min each on 16 vCPUs (AMD EPYC), summing to 2.5 h.", "Together these used 73 vCPU-hours.", "These runs were for 4 cuts of its faces together."]}}